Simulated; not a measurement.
{"formula": "RbLaVS4", "space_group": "P-1", "property": "magnetic ground state among collinear orders", "method": {"name": "r²SCAN+rVV10", "program": "dft", "known_error": "On insulators without a U in our tests, it told rightly whether a magnet has a net moment or is an antiferromagnet in 124 of 135, missed measured ordered moments by 0.4 μB on average, and gave an order to 9 of 22 that really have none. Its competing phases and elements may have used any of our builds. Put on one zero, their energies agreed within 0.13 meV per atom in nine of ten, but about one magnetic run in fifty ended in another state."}, "notes": ["The moments are spins alone, and a site's is that within a sphere whose radius is about 0.4 of its atom's shortest bond."], "caution": "Some of these results are doubtful; see the notes after them.", "structure": {"cell": {"a": 6.677, "b": 6.721, "c": 8.969, "alpha": 71.54, "beta": 89.46, "gamma": 86.32}, "sites": [["Rb", "2i", 0.2489, 0.2731, 0.435], ["La", "2i", 0.2217, 0.2292, 0.9512], ["V", "2i", 0.2563, 0.782, 0.8167], ["S", "2i", 0.006, 0.9875, 0.2282], ["S", "2i", 0.23, 0.596, 0.0656], ["S", "2i", 0.2549, 0.5889, 0.6628], ["S", "2i", 0.4983, 0.9982, 0.7916]], "relaxed_in": "r²SCAN+rVV10", "starting_structure": "a calculated one from the Alexandria database"}, "values": {"magnetic_order": "ferromagnetic", "kind_of_order_is_decided_in_this_method": false, "net_moment_μB_per_formula_unit": 1.0, "magnetisation_T": 0.061, "site_moments_μB": {"V": 0.83}, "list_of_orders": [{"order": "spins opposed in half of the V–V pairs at 5.25 Å, half at 6.02 Å and half at 6.52 Å", "energy_meV_per_magnetic_atom": -1.1}, {"order": "spins opposed in none of the V–V pairs at 5.25 Å, none at 6.02 Å and all at 6.52 Å", "energy_meV_per_magnetic_atom": -0.1}, {"order": "parallel spins", "energy_meV_per_magnetic_atom": 0}, {"order": "spins opposed in all of the V–V pairs at 5.25 Å, all at 6.02 Å and all at 6.52 Å", "energy_meV_per_magnetic_atom": 0.7}]}, "ground_state": {"method": "r²SCAN+rVV10", "program": "dft", "energy_above_hull_meV_per_atom": 62}, "notes_on_the_results": {"notes": ["By their coarse meshes of k-points, the list's energies can be several meV off.", "The crystal's relaxation began in space group P2_1/m with 14 atoms in the primitive cell, and didn't keep that symmetry.", "The magnetic order is undecided, since an order that lay near or below parallel spins in rougher runs has no final run on this structure. The values are for the lowest that has one.", "This is the lowest state found from 12 collinear starts. The list's distances and energies, per V, are from rougher runs with fewer k-points, on the structure to which parallel spins first relaxed. With the two compared states relaxed and with the full k-points, the best other state lies 3.1 meV per V higher. The list leaves out further states, from +0.8 up.", "Parallel spins gain 17.8 meV per V by a distortion that changes the crystal's symmetry, to which an opposed order led.", "Another order, which lay 0.1 meV per V below parallel spins in the rougher runs, has no final run on this state's structure. So their lead may be smaller.", "Calculated moments can open a gap as narrow as this crystal's in one that is really a metal, as r²SCAN's do in TaSe₂, though a real gap may also be wider."]}}